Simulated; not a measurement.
{"formula": "LaInTeO6", "space_group": "P312", "property": "surface energy and band edges", "of": {"face": "(1 0 -1 1)", "terminations": ["2 O, with In at 0.55 Å beneath it as cut", "O, with O at 0.39 Å and Te at 0.69 Å beneath it as cut"]}, "method": {"name": "r²SCAN on a slab", "program": "dft"}, "notes": ["The cut breaks 5.3 La–O (2.46 Å), 2.7 In–O (2.16 Å) and 2.7 Te–O (1.93 Å) bonds per nm², for the two new faces together.", "The slab's two sides differ, so its energy and stress are their means, and any pair of numbers is in the order of the terminations.", "The slab is bare and stoichiometric. A learned potential (PET-OMat) chose its cut.", "The values leave out spin–orbit coupling.", "The remaining notes are on the crystal's structure and ground state.", "The gap in r²SCAN is typically 20 to 30% too narrow, by our tests."], "caution": "Some of these results are doubtful; see the notes after them.", "structure": {"cell": {"a": 5.402, "c": 5.137}, "sites": [["La", "1a", 0, 0, 0], ["In", "1d", "1/3", "2/3", 0.5], ["Te", "1f", "2/3", "1/3", 0.5], ["O", "6l", 0.38, 0.0317, 0.7144]], "relaxed_in": "r²SCAN", "starting_structure": "a calculated one from the Alexandria database", "slab": {"atoms": 45, "thickness_A": 17.3, "surface_cell": {"a": 5.4, "b": 7.45, "gamma": 68.8}}}, "values": {"mean_surface_energy_J_per_m2": null, "ionisation_energy_eV": null, "electron_affinity_eV": null}, "ground_state": {"method": "r²SCAN", "program": "dft", "energy_above_hull_meV_per_atom": 13, "magnetic_order": "none"}, "notes_on_the_results": {"notes": ["As cut, the slab has an electric field inside, from a polar cut or from charge that passes between its sides, and it wasn't relaxed. Another termination of this face needn't have one. Such a field tilts a slab's levels, and makes its energy depend on its thickness. So its figures are unreliable, and none is given as a value."], "on_the_method": {"known_error": "None applies, since it gives no value."}}, "run_times": {"this_property": ["The learned potential PET-OMat, first guess at the structure, which DFT may not use (9 atoms): 6 s on 4 vCPUs (AMD EPYC).", "The learned potential PET-OMat, screening and relaxations of candidate slabs, 4 runs (at most 128 atoms): from 65 s (1 face) to 8.3 min (12 faces) on 16 vCPUs, summing to 13 min.", "r²SCAN relaxation in a fixed cell, 6 runs (cell with vacuum): from 24 s (27 atoms, 12 k-points, 6 steps) to 81 s (72 atoms, 6 k-points, 8 steps) on 16 vCPUs, summing to 5.3 min.", "r²SCAN single point, 11 runs: from 16 s (54 atoms, 6 k-points, cell with vacuum) to 3.1 min (45 atoms, 80 k-points, cell with vacuum) on 16 vCPUs, summing to 9.5 min.", "r²SCAN single point, 6 runs: from 11 s (9 atoms, 84 k-points) to 49 s (27 atoms, 16 k-points, cell with vacuum) on 4 vCPUs (Intel Xeon), summing to 2.5 min.", "r²SCAN single point with band energies, 3 runs (cell with vacuum): from 85 s (45 atoms, 16 k-points, bands at 38 k-points) to 4.9 min (81 atoms, 9 k-points, bands at 14 k-points) on 16 vCPUs (Intel Xeon), summing to 10 min.", "r²SCAN single point with band energies (9 atoms, 4×4×4 k-mesh, bands at 1 k-point): 6 s on 4 vCPUs (Intel Xeon).", "HSE06 single point with band energies (9 atoms, 4×4×4 k-mesh, bands at 2 k-points): 19 s on 16 vCPUs (AMD EPYC).", "HSE06 single point, 3 runs (cell with vacuum): from 37 s (27 atoms, 9 k-points) to 2.4 min (54 atoms, 6 k-points) on 16 vCPUs (Intel Xeon), summing to 4.7 min.", "Together these used 12 vCPU-hours.", "These runs were for 4 cuts of its faces together."]}}